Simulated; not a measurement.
{"formula": "Sc2Al", "space_group": "P6_3/mmc", "property": "relaxed structure and ground state", "method": {"name": "r²SCAN", "program": "dft", "in_general": "The crystal is relaxed with density functional theory in a plane-wave PAW code, using r²SCAN, a meta-GGA functional, with spin. DFT starts from a learned potential's guess (PET-MAD or PET-OMat) where that lies near the starting structure, and from the starting structure too where the guess goes far. A few collinear magnetic orders are tried wherever a moment survives, and the relaxation keeps the starting symmetry unless such an order lowers it. All this is at 0 K, for perfectly ordered crystals, without zero-point energy, spin–orbit coupling, a Hubbard U or long-range dispersion forces."}, "structure": {"cell": {"a": 4.891, "c": 6.167}, "sites": [["Sc", "2a", 0, 0, 0], ["Sc", "2c", "1/3", "2/3", 0.25], ["Al", "2d", "1/3", "2/3", 0.75]], "relaxed_in": "r²SCAN", "starting_structure": "a calculated one from the Materials Project", "before_relaxation": {"space_group": "P6_3/mmc", "cell": {"a": 4.893, "c": 6.161}, "sites": [["Sc", "2a", 0, 0, 0], ["Sc", "2c", "1/3", "2/3", 0.25], ["Al", "2d", "1/3", "2/3", 0.75]]}}, "values": {"volume_Å3_per_atom": 21.29, "density_g_per_cm3": 3.04, "formation_energy_eV_per_atom": -0.376, "cohesive_energy_eV_per_atom": 4.26, "band_gap_eV": 0.0, "magnetic_order": "ferromagnetic", "net_spin_moment_μB_per_formula_unit": 0.78, "largest_atomic_spin_moment_μB": 0.31}, "notes_on_the_results": {"notes": ["Relaxed Sc₂Al: space group P6_3/mmc, 6 atoms in the primitive cell, 21.29 Å³ per atom, 3.04 g/cm³", "Neighbours: Sc1 has 8 Sc (2 at 3.08 and 6 at 3.22 Å) and 6 Al at 3.22 Å. Sc2 has 5 Al (3 at 2.82 and 2 at 3.08 Å) and 6 Sc at 3.22 Å. Al has 11 Sc (3 at 2.82, 2 at 3.08 and 6 at 3.22 Å).", "Formation energy: −0.376 eV per atom, from hcp Sc (space group P6_3/mmc, ferromagnetic in r²SCAN, unlike the real metal; the moments lower it by about 40 meV per atom) and fcc Al (space group Fm-3m).", "Cohesive energy: 4.26 eV per atom, from free atoms. The elements' own are Sc 4.03, Al 3.59. The calculated values leave out spin–orbit coupling, which lowers the cohesive energy of this crystal by 0.01 eV per atom, to 4.25. That estimate has only the changes in the elements' own cohesive energies.", "Magnetism: ferromagnetic, with a net moment of 0.78 μB per formula unit (μ₀M = 0.141 T). The moments within atomic spheres, whose radii are about 0.4 of each atom's shortest bond and so grow with it, are Sc1 0.31, Sc2 0.19, Al −0.04 μB. DFT often gives a metal weak moments that the real one lacks, so these may not be real.", "This is the lowest state found from eight collinear starts. On the structure relaxed from parallel spins, rougher runs with fewer k-points give the states these energies in meV per Sc: parallel, 0; no moments, +7.0. With the full k-points, and relaxed only where that promised a gain, the best other state lies 7.7 meV per Sc higher.", "Band gap (r²SCAN): none, so it is a metal. The density of states at the Fermi level, averaged over about 0.1 eV, is 0.90 per eV per atom. Its spin polarisation is 53%, in favour of the majority spin."]}, "run_times": {"this_calculation": ["r²SCAN single point, 8 runs: from 5 s (6 atoms, 100 k-points, spin-polarised) to 41 s (12 atoms, 192 k-points, spin-polarised, light settings) on 4 vCPUs, summing to 1.8 min.", "r²SCAN single point, 2 runs (12 atoms, 192 k-points, spin-polarised, light settings): 7 to 11 s each on 16 vCPUs (AMD EPYC).", "r²SCAN relaxation (6 atoms, 384 k-points, spin-polarised, 4 steps): 9 s on 16 vCPUs (AMD EPYC).", "r²SCAN single point, 2 runs (6 atoms, 294 k-points, spin-polarised, light settings): 23 to 45 s each on 4 vCPUs (Intel Xeon).", "r²SCAN single point with band energies (6 atoms, 800 k-points, bands at 162 k-points, spin-polarised): 16 s on 4 vCPUs (Intel Xeon 6975P-C).", "Together these used 20 vCPU-minutes."]}}